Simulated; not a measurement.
{"formula": "C18H18ClFeN", "space_group": "P-1", "property": "electric field gradients and quadrupole couplings", "method": {"name": "r²SCAN+rVV10", "program": "dft", "known_error": "In our tests on 74 crystals, 83 quadrupole couplings of various elements lay typically 10% from the measured ones, and within 25% four times in five, though small ones can be far off."}, "notes": ["The gradients are for atoms at rest. Vzz is the tensor's principal value of largest size. A coupling is the size of eQVzz/h, for the isotope's tabulated quadrupole moment Q (Stone, IAEA, INDC(NDS)-0833, 2021). A site's number counts its element's sites in the structure's order.", "Our tests had no ²H, and no ¹⁴N in a molecule. Where water or a CH₃, NH₃ or NH₄ group turns, a measured coupling is an average, and can be far smaller.", "The remaining notes are on the crystal's structure and ground state.", "In a crystal of molecules, the gap in r²SCAN+rVV10 was typically 35 to 45% narrower than by G₀W₀ in our tests."], "values": {"sites": {"N": {"Vzz_1e21_V_per_m2": -11.0, "asymmetry": 0.04, "isotope": "14N", "quadrupole_coupling_size_MHz": 5.44, "highest_NQR_line_MHz": 4.14}, "H1": {"Vzz_1e21_V_per_m2": 2.99, "asymmetry": 0.05, "isotope": "2H", "quadrupole_coupling_size_MHz": 0.207, "highest_NQR_line_MHz": 0.158}, "H2": {"Vzz_1e21_V_per_m2": 2.94, "asymmetry": 0.05, "isotope": "2H", "quadrupole_coupling_size_MHz": 0.203, "highest_NQR_line_MHz": 0.155}, "H3": {"Vzz_1e21_V_per_m2": 2.93, "asymmetry": 0.05, "isotope": "2H", "quadrupole_coupling_size_MHz": 0.202, "highest_NQR_line_MHz": 0.154}, "H4": {"Vzz_1e21_V_per_m2": 2.67, "asymmetry": 0.07, "isotope": "2H", "quadrupole_coupling_size_MHz": 0.185, "highest_NQR_line_MHz": 0.142}, "H5": {"Vzz_1e21_V_per_m2": 2.97, "asymmetry": 0.06, "isotope": "2H", "quadrupole_coupling_size_MHz": 0.205, "highest_NQR_line_MHz": 0.157}, "H6": {"Vzz_1e21_V_per_m2": 2.78, "asymmetry": 0.09, "isotope": "2H", "quadrupole_coupling_size_MHz": 0.192, "highest_NQR_line_MHz": 0.148}, "H7": {"Vzz_1e21_V_per_m2": 2.96, "asymmetry": 0.05, "isotope": "2H", "quadrupole_coupling_size_MHz": 0.205, "highest_NQR_line_MHz": 0.156}, "H8": {"Vzz_1e21_V_per_m2": 3.01, "asymmetry": 0.06, "isotope": "2H", "quadrupole_coupling_size_MHz": 0.208, "highest_NQR_line_MHz": 0.159}, "H9": {"Vzz_1e21_V_per_m2": 2.89, "asymmetry": 0.1, "isotope": "2H", "quadrupole_coupling_size_MHz": 0.2, "highest_NQR_line_MHz": 0.155}, "H10": {"Vzz_1e21_V_per_m2": 2.72, "asymmetry": 0.05, "isotope": "2H", "quadrupole_coupling_size_MHz": 0.188, "highest_NQR_line_MHz": 0.143}, "H11": {"Vzz_1e21_V_per_m2": 2.69, "asymmetry": 0.06, "isotope": "2H", "quadrupole_coupling_size_MHz": 0.186, "highest_NQR_line_MHz": 0.142}, "H12": {"Vzz_1e21_V_per_m2": 2.97, "asymmetry": 0.06, "isotope": "2H", "quadrupole_coupling_size_MHz": 0.205, "highest_NQR_line_MHz": 0.157}, "H13": {"Vzz_1e21_V_per_m2": 3.0, "asymmetry": 0.06, "isotope": "2H", "quadrupole_coupling_size_MHz": 0.207, "highest_NQR_line_MHz": 0.159}, "H14": {"Vzz_1e21_V_per_m2": 2.61, "asymmetry": 0.04, "isotope": "2H", "quadrupole_coupling_size_MHz": 0.18, "highest_NQR_line_MHz": 0.137}, "H15": {"Vzz_1e21_V_per_m2": 2.94, "asymmetry": 0.1, "isotope": "2H", "quadrupole_coupling_size_MHz": 0.203, "highest_NQR_line_MHz": 0.158}, "H16": {"Vzz_1e21_V_per_m2": 2.98, "asymmetry": 0.06, "isotope": "2H", "quadrupole_coupling_size_MHz": 0.206, "highest_NQR_line_MHz": 0.157}, "H17": {"Vzz_1e21_V_per_m2": 2.92, "asymmetry": 0.1, "isotope": "2H", "quadrupole_coupling_size_MHz": 0.202, "highest_NQR_line_MHz": 0.156}, "H18": {"Vzz_1e21_V_per_m2": 2.91, "asymmetry": 0.06, "isotope": "2H", "quadrupole_coupling_size_MHz": 0.201, "highest_NQR_line_MHz": 0.154}, "Fe": {"Vzz_1e21_V_per_m2": 11.8, "asymmetry": 0.01}, "C1": {"Vzz_1e21_V_per_m2": 1.96, "asymmetry": 0.28}, "C2": {"Vzz_1e21_V_per_m2": 1.7, "asymmetry": 0.2}, "C3": {"Vzz_1e21_V_per_m2": 1.95, "asymmetry": 0.3}, "C4": {"Vzz_1e21_V_per_m2": 1.77, "asymmetry": 0.19}, "C5": {"Vzz_1e21_V_per_m2": 1.96, "asymmetry": 0.31}, "C6": {"Vzz_1e21_V_per_m2": 1.46, "asymmetry": 0.14}, "C7": {"Vzz_1e21_V_per_m2": 1.94, "asymmetry": 0.24}, "C8": {"Vzz_1e21_V_per_m2": 3.08, "asymmetry": 0.2}, "C9": {"Vzz_1e21_V_per_m2": 1.85, "asymmetry": 0.33}, "C10": {"Vzz_1e21_V_per_m2": 2.77, "asymmetry": 0.31}, "C11": {"Vzz_1e21_V_per_m2": 1.31, "asymmetry": 0.38}, "C12": {"Vzz_1e21_V_per_m2": 1.72, "asymmetry": 0.2}, "C13": {"Vzz_1e21_V_per_m2": -2.5, "asymmetry": 0.77}, "C14": {"Vzz_1e21_V_per_m2": -3.76, "asymmetry": 0.71}, "C15": {"Vzz_1e21_V_per_m2": 1.66, "asymmetry": 0.22}, "C16": {"Vzz_1e21_V_per_m2": 1.64, "asymmetry": 0.43}, "C17": {"Vzz_1e21_V_per_m2": 1.54, "asymmetry": 0.38}, "C18": {"Vzz_1e21_V_per_m2": 2.88, "asymmetry": 0.23}, "Cl": {"Vzz_1e21_V_per_m2": 34.1, "asymmetry": 0.11, "Vzz_axis": "towards a neighbouring C", "isotope": "35Cl", "quadrupole_coupling_size_MHz": 67.4, "highest_NQR_line_MHz": 33.8}}}, "structure": {"cell": {"a": 7.979, "b": 10.107, "c": 10.292, "alpha": 116.68, "beta": 90.22, "gamma": 107.57}, "sites": [["N", "2i", 0.2484, 0.323, 0.447], ["H", "2i", 0.0078, 0.7368, 0.9462], ["H", "2i", 0.0699, 0.4964, 0.8112], ["H", "2i", 0.0367, 0.7388, 0.4669], ["H", "2i", 0.0478, 0.3644, 0.3517], ["H", "2i", 0.0954, 0.0224, 0.6051], ["H", "2i", 0.1418, 0.2292, 0.2273], ["H", "2i", 0.196, 0.544, 0.0338], ["H", "2i", 0.2368, 0.2727, 0.8744], ["H", "2i", 0.2218, 0.6056, 0.5278], ["H", "2i", 0.2543, 0.1621, 0.5176], ["H", "2i", 0.2641, 0.4333, 0.3133], ["H", "2i", 0.2995, 0.9905, 0.1057], ["H", "2i", 0.3678, 0.9252, 0.4871], ["H", "2i", 0.4103, 0.1803, 0.4006], ["H", "2i", 0.4335, 0.3446, 0.6807], ["H", "2i", 0.467, 0.8076, 0.2178], ["H", "2i", 0.4676, 0.8177, 0.9776], ["H", "2i", 0.4755, 0.4304, 0.076], ["Fe", "2i", 0.12, 0.8085, 0.2352], ["C", "2i", 0.022, 0.8221, 0.0602], ["C", "2i", 0.0324, 0.0521, 0.7022], ["C", "2i", 0.0588, 0.5958, 0.2313], ["C", "2i", 0.1074, 0.1827, 0.845], ["C", "2i", 0.1151, 0.7206, 0.379], ["C", "2i", 0.1445, 0.0334, 0.2922], ["C", "2i", 0.1767, 0.9553, 0.1445], ["C", "2i", 0.1719, 0.3389, 0.3291], ["C", "2i", 0.1997, 0.6172, 0.1498], ["C", "2i", 0.2733, 0.1752, 0.4185], ["C", "2i", 0.2848, 0.5936, 0.613], ["C", "2i", 0.2908, 0.8196, 0.3891], ["C", "2i", 0.3109, 0.4511, 0.5833], ["C", "2i", 0.3412, 0.7202, 0.7534], ["C", "2i", 0.3432, 0.7562, 0.2472], ["C", "2i", 0.4004, 0.447, 0.6994], ["C", "2i", 0.425, 0.7162, 0.8694], ["C", "2i", 0.4542, 0.5766, 0.8381], ["Cl", "2i", 0.3026, 0.8926, 0.7847]], "relaxed_in": "r²SCAN+rVV10", "starting_structure": "a measured one from the Crystallography Open Database"}, "ground_state": {"method": "r²SCAN+rVV10", "program": "dft", "energy_above_hull_meV_per_atom": 211, "magnetic_order": "none"}, "notes_on_the_results": {"notes": ["By Löwdin's projections, Cl's p orbital along the axis of Vzz holds 1.29 electrons, and the two across it 1.94 each on average. These counts move charge from anions to cations, so they compare only between sites with like neighbours, and to about 0.03 electron. In our tests such counts followed large changes of a gradient, but not always those of about 10%.", "The remaining notes are on the crystal's structure and ground state.", "Its volume ends 7% smaller than in the measured structure from which it began. The calculation leaves out thermal and zero-point expansion."]}, "run_times": {"this_property": ["r²SCAN+rVV10 single point with electric field gradients (78 atoms, 64 k-points): 62 s on 16 vCPUs (Intel Xeon).", "r²SCAN+rVV10 single point (78 atoms, 64 k-points): 97 s on 16 vCPUs (Intel Xeon).", "Together these used 42 vCPU-minutes."]}}